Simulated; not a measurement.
{"series": "Core levels after adsorption of HNEt2 on bare silicides and aluminides", "what_changes": "the compound", "about": "These values are gathered from the members' own records, and the series may have further members that aren't given here. A pair of members is compared in the methods that have both. The methods disagree on it if two put it in opposite orders, each by more than any stated margin, and it's otherwise too close to tell if one is within that margin. Signs are counted likewise. A percentage is null where the mean size is within the margin. Agreement between methods doesn't show that they're right.", "quantities": [{"quantity": "N 1s binding energy from the Fermi level, in eV", "methods_and_checks": ["Plane-wave PAW DFT in VASP 6.6.1, as the difference of total energies with and without a core hole, corrected on a surface for the hole's periodic images. Each functional takes the same structure, which r²SCAN+rVV10 in our DFT code relaxed, mostly from a learned potential's proposal. Each element's binding energies are tied to one measured line, so the functionals' agreement on their size shows little, and it's their changes between members that test them. The runs have a frozen core, and on our test molecules r²SCAN's 2p shifts of Al, Si, P and S were on average 6 to 7% larger than all-electron PySCF's, by up to 0.6 eV, and some metals' were off by as large a share or more. A small shift whose initial- and final-state parts nearly cancel can be off by a larger one. A member with unlike atoms of an element gives the sort that its note names. Unless the quantity names an element, that atom can be of another element from one member to the next, as the one that binds comes first. Outside metals each face has its own zero, its vacuum level, so a change of binding energy between faces includes that of their potentials, and spectra wouldn't show it as it stands. Members can differ in their site and coverage, and their own records have the known errors."], "members": [{"member": "bare CoSi₂(111), ending in a Si–Co–Si trilayer", "note": "1s of N in HNEt2, bonded to H and 2 C, and to Si of the surface; its sort is unchecked against measurements", "r²SCAN": 400.46, "RPBE": 400.5, "PBEsol": 400.55}, {"member": "bare NiSi(010), in the setting Pnma, whose b is the shortest axis", "note": "1s of N in HNEt2, bonded to H and 2 C, and to Si of the surface; its sort is unchecked against measurements", "r²SCAN": 400.7, "RPBE": 400.69, "PBEsol": 400.72}, {"member": "bare NiAl(110)", "note": "1s of N in HNEt2, bonded to H and 2 C, and to Al of the surface; its sort is unchecked against measurements", "r²SCAN": 399.97, "RPBE": 400.0, "PBEsol": 400.03}, {"member": "bare RuAl(110)", "note": "1s of N in HNEt2, bonded to H and 2 C, and to Ru of the surface; its sort is unchecked against measurements", "r²SCAN": 400.05, "RPBE": 400.07, "PBEsol": 400.14}], "agreement": {"margin": 0.1, "all methods": {"on_each_member's_sign": {"agree": 4, "disagree": 0}, "on_each_pair's_order": {"agree": 5, "disagree": 0, "too_close_to_tell": 1}}, "RPBE against r²SCAN": {"on_each_member's_sign": {"agree": 4, "disagree": 0}, "on_each_pair's_order": {"agree": 5, "disagree": 0, "too_close_to_tell": 1}, "mean_difference": 0.02, "mean_absolute_difference_as_percent_of_the_mean_size": 0.0, "mean_absolute_difference_in_changes_between_members_as_percent_of_their_mean_size": 6.2}, "PBEsol against r²SCAN": {"on_each_member's_sign": {"agree": 4, "disagree": 0}, "on_each_pair's_order": {"agree": 5, "disagree": 0, "too_close_to_tell": 1}, "mean_difference": 0.065, "mean_absolute_difference_as_percent_of_the_mean_size": 0.0, "mean_absolute_difference_in_changes_between_members_as_percent_of_their_mean_size": 9.2}}}, {"quantity": "shift from free HNEt2's N bonded to H and 2 C, in eV", "methods_and_checks": ["Plane-wave PAW DFT in VASP 6.6.1, as the difference of total energies with and without a core hole, corrected on a surface for the hole's periodic images. Each functional takes the same structure, which r²SCAN+rVV10 in our DFT code relaxed, mostly from a learned potential's proposal. Each element's binding energies are tied to one measured line, so the functionals' agreement on their size shows little, and it's their changes between members that test them. The runs have a frozen core, and on our test molecules r²SCAN's 2p shifts of Al, Si, P and S were on average 6 to 7% larger than all-electron PySCF's, by up to 0.6 eV, and some metals' were off by as large a share or more. A small shift whose initial- and final-state parts nearly cancel can be off by a larger one. A member with unlike atoms of an element gives the sort that its note names. Unless the quantity names an element, that atom can be of another element from one member to the next, as the one that binds comes first. Outside metals each face has its own zero, its vacuum level, so a change of binding energy between faces includes that of their potentials, and spectra wouldn't show it as it stands. Members can differ in their site and coverage, and their own records have the known errors."], "members": [{"member": "bare CoSi₂(111), ending in a Si–Co–Si trilayer", "note": "1s of N in HNEt2, bonded to H and 2 C, and to Si of the surface; counted from free HNEt2's N bonded to H and 2 C; its sort is unchecked against measurements", "r²SCAN": 1.31, "RPBE": 1.16, "PBEsol": 1.21}, {"member": "bare NiSi(010), in the setting Pnma, whose b is the shortest axis", "note": "1s of N in HNEt2, bonded to H and 2 C, and to Si of the surface; counted from free HNEt2's N bonded to H and 2 C; its sort is unchecked against measurements", "r²SCAN": 0.98, "RPBE": 0.83, "PBEsol": 0.91}, {"member": "bare NiAl(110)", "note": "1s of N in HNEt2, bonded to H and 2 C, and to Al of the surface; counted from free HNEt2's N bonded to H and 2 C; its sort is unchecked against measurements", "r²SCAN": 0.36, "RPBE": 0.21, "PBEsol": 0.31}, {"member": "bare RuAl(110)", "note": "1s of N in HNEt2, bonded to H and 2 C, and to Ru of the surface; counted from free HNEt2's N bonded to H and 2 C; its sort is unchecked against measurements", "r²SCAN": 0.36, "RPBE": 0.25, "PBEsol": 0.4}], "agreement": {"margin": 0.1, "all methods": {"on_each_member's_sign": {"agree": 4, "disagree": 0}, "on_each_pair's_order": {"agree": 5, "disagree": 0, "too_close_to_tell": 1}}, "RPBE against r²SCAN": {"on_each_member's_sign": {"agree": 4, "disagree": 0}, "on_each_pair's_order": {"agree": 5, "disagree": 0, "too_close_to_tell": 1}, "mean_difference": -0.14, "mean_absolute_difference_as_percent_of_the_mean_size": 18.6, "mean_absolute_difference_in_changes_between_members_as_percent_of_their_mean_size": 3.5}, "PBEsol against r²SCAN": {"on_each_member's_sign": {"agree": 4, "disagree": 0}, "on_each_pair's_order": {"agree": 5, "disagree": 0, "too_close_to_tell": 1}, "mean_difference": -0.045, "mean_absolute_difference_as_percent_of_the_mean_size": 8.6, "mean_absolute_difference_in_changes_between_members_as_percent_of_their_mean_size": 12.7}}}, {"quantity": "C 1s binding energy from the Fermi level, in eV", "methods_and_checks": ["Plane-wave PAW DFT in VASP 6.6.1, as the difference of total energies with and without a core hole, corrected on a surface for the hole's periodic images. Each functional takes the same structure, which r²SCAN+rVV10 in our DFT code relaxed, mostly from a learned potential's proposal. Each element's binding energies are tied to one measured line, so the functionals' agreement on their size shows little, and it's their changes between members that test them. The runs have a frozen core, and on our test molecules r²SCAN's 2p shifts of Al, Si, P and S were on average 6 to 7% larger than all-electron PySCF's, by up to 0.6 eV, and some metals' were off by as large a share or more. A small shift whose initial- and final-state parts nearly cancel can be off by a larger one. A member with unlike atoms of an element gives the sort that its note names. Unless the quantity names an element, that atom can be of another element from one member to the next, as the one that binds comes first. Outside metals each face has its own zero, its vacuum level, so a change of binding energy between faces includes that of their potentials, and spectra wouldn't show it as it stands. Members can differ in their site and coverage, and their own records have the known errors."], "members": [{"member": "bare CoSi₂(111), ending in a Si–Co–Si trilayer", "note": "1s of C in HNEt2, bonded to 2 H, N and C; its sort is unchecked against measurements", "r²SCAN": 285.93, "RPBE": 285.96, "PBEsol": 285.95}, {"member": "bare NiSi(010), in the setting Pnma, whose b is the shortest axis", "note": "1s of C in HNEt2, bonded to 2 H, N and C; its sort is unchecked against measurements", "r²SCAN": 286.3, "RPBE": 286.28, "PBEsol": 286.24}, {"member": "bare NiAl(110)", "note": "1s of C in HNEt2, bonded to 2 H, N and C; its own record has a doubt; its sort is unchecked against measurements. With a hole in every cell the work function is under 2 eV, so the species probably draws too many electrons.", "r²SCAN": 286.01, "RPBE": 286.01, "PBEsol": 285.98}, {"member": "bare RuAl(110)", "note": "1s of C in HNEt2, bonded to 2 H, N and C; its own record has a doubt; its sort is unchecked against measurements. With a hole in every cell the work function is under 2 eV, so the species probably draws too many electrons.", "r²SCAN": 286.22, "RPBE": 286.19, "PBEsol": 286.18}], "agreement": {"margin": 0.1, "all methods": {"on_each_member's_sign": {"agree": 4, "disagree": 0}, "on_each_pair's_order": {"agree": 4, "disagree": 0, "too_close_to_tell": 2}}, "RPBE against r²SCAN": {"on_each_member's_sign": {"agree": 4, "disagree": 0}, "on_each_pair's_order": {"agree": 4, "disagree": 0, "too_close_to_tell": 2}, "mean_difference": -0.005, "mean_absolute_difference_as_percent_of_the_mean_size": 0.0, "mean_absolute_difference_in_changes_between_members_as_percent_of_their_mean_size": 15.2}, "PBEsol against r²SCAN": {"on_each_member's_sign": {"agree": 4, "disagree": 0}, "on_each_pair's_order": {"agree": 4, "disagree": 0, "too_close_to_tell": 2}, "mean_difference": -0.0275, "mean_absolute_difference_as_percent_of_the_mean_size": 0.0, "mean_absolute_difference_in_changes_between_members_as_percent_of_their_mean_size": 18.9}}}, {"quantity": "shift from free HNEt2's C bonded to 2 H, N and C, in eV", "methods_and_checks": ["Plane-wave PAW DFT in VASP 6.6.1, as the difference of total energies with and without a core hole, corrected on a surface for the hole's periodic images. Each functional takes the same structure, which r²SCAN+rVV10 in our DFT code relaxed, mostly from a learned potential's proposal. Each element's binding energies are tied to one measured line, so the functionals' agreement on their size shows little, and it's their changes between members that test them. The runs have a frozen core, and on our test molecules r²SCAN's 2p shifts of Al, Si, P and S were on average 6 to 7% larger than all-electron PySCF's, by up to 0.6 eV, and some metals' were off by as large a share or more. A small shift whose initial- and final-state parts nearly cancel can be off by a larger one. A member with unlike atoms of an element gives the sort that its note names. Unless the quantity names an element, that atom can be of another element from one member to the next, as the one that binds comes first. Outside metals each face has its own zero, its vacuum level, so a change of binding energy between faces includes that of their potentials, and spectra wouldn't show it as it stands. Members can differ in their site and coverage, and their own records have the known errors."], "members": [{"member": "bare CoSi₂(111), ending in a Si–Co–Si trilayer", "note": "1s of C in HNEt2, bonded to 2 H, N and C; counted from free HNEt2's C bonded to 2 H, N and C; its sort is unchecked against measurements", "r²SCAN": -0.02, "RPBE": -0.16, "PBEsol": -0.14}, {"member": "bare NiSi(010), in the setting Pnma, whose b is the shortest axis", "note": "1s of C in HNEt2, bonded to 2 H, N and C; counted from free HNEt2's C bonded to 2 H, N and C; its sort is unchecked against measurements", "r²SCAN": -0.23, "RPBE": -0.37, "PBEsol": -0.32}, {"member": "bare NiAl(110)", "note": "1s of C in HNEt2, bonded to 2 H, N and C; counted from free HNEt2's C bonded to 2 H, N and C; its own record has a doubt; its sort is unchecked against measurements. With a hole in every cell the work function is under 2 eV, so the species probably draws too many electrons.", "r²SCAN": -0.41, "RPBE": -0.56, "PBEsol": -0.5}, {"member": "bare RuAl(110)", "note": "1s of C in HNEt2, bonded to 2 H, N and C; counted from free HNEt2's C bonded to 2 H, N and C; its own record has a doubt; its sort is unchecked against measurements. With a hole in every cell the work function is under 2 eV, so the species probably draws too many electrons.", "r²SCAN": -0.29, "RPBE": -0.42, "PBEsol": -0.31}], "agreement": {"margin": 0.1, "all methods": {"on_each_member's_sign": {"agree": 3, "disagree": 0, "too_close_to_tell": 1}, "on_each_pair's_order": {"agree": 5, "disagree": 0, "too_close_to_tell": 1}}, "RPBE against r²SCAN": {"on_each_member's_sign": {"agree": 3, "disagree": 0, "too_close_to_tell": 1}, "on_each_pair's_order": {"agree": 5, "disagree": 0, "too_close_to_tell": 1}, "mean_difference": -0.14, "mean_absolute_difference_as_percent_of_the_mean_size": 58.9, "mean_absolute_difference_in_changes_between_members_as_percent_of_their_mean_size": 4.9}, "PBEsol against r²SCAN": {"on_each_member's_sign": {"agree": 3, "disagree": 0, "too_close_to_tell": 1}, "on_each_pair's_order": {"agree": 5, "disagree": 0, "too_close_to_tell": 1}, "mean_difference": -0.08, "mean_absolute_difference_as_percent_of_the_mean_size": 33.7, "mean_absolute_difference_in_changes_between_members_as_percent_of_their_mean_size": 24.4}}}, {"quantity": "shift from free HNEt2's C bonded to 3 H and C, in eV", "methods_and_checks": ["Plane-wave PAW DFT in VASP 6.6.1, as the difference of total energies with and without a core hole, corrected on a surface for the hole's periodic images. Each functional takes the same structure, which r²SCAN+rVV10 in our DFT code relaxed, mostly from a learned potential's proposal. Each element's binding energies are tied to one measured line, so the functionals' agreement on their size shows little, and it's their changes between members that test them. The runs have a frozen core, and on our test molecules r²SCAN's 2p shifts of Al, Si, P and S were on average 6 to 7% larger than all-electron PySCF's, by up to 0.6 eV, and some metals' were off by as large a share or more. A small shift whose initial- and final-state parts nearly cancel can be off by a larger one. A member with unlike atoms of an element gives the sort that its note names. Unless the quantity names an element, that atom can be of another element from one member to the next, as the one that binds comes first. Outside metals each face has its own zero, its vacuum level, so a change of binding energy between faces includes that of their potentials, and spectra wouldn't show it as it stands. Members can differ in their site and coverage, and their own records have the known errors."], "members": [{"member": "bare CoSi₂(111), ending in a Si–Co–Si trilayer", "note": "1s of C in HNEt2, bonded to 3 H and C; counted from free HNEt2's C bonded to 3 H and C; its own record has a doubt; its sort is unchecked against measurements. With a hole in every cell the work function is under 2 eV, so the species probably draws too many electrons.", "r²SCAN": 0.05, "RPBE": -0.07, "PBEsol": -0.06}, {"member": "bare NiSi(010), in the setting Pnma, whose b is the shortest axis", "note": "1s of C in HNEt2, bonded to 3 H and C; counted from free HNEt2's C bonded to 3 H and C; its own record has a doubt; its sort is unchecked against measurements. With a hole in every cell the work function is under 2 eV, so the species probably draws too many electrons.", "r²SCAN": -0.38, "RPBE": -0.52, "PBEsol": -0.48}, {"member": "bare NiAl(110)", "note": "1s of C in HNEt2, bonded to 3 H and C; counted from free HNEt2's C bonded to 3 H and C; its own record has a doubt; its sort is unchecked against measurements. With a hole in every cell the work function is under 2 eV, so the species probably draws too many electrons.", "r²SCAN": -0.5, "RPBE": -0.63, "PBEsol": -0.59}, {"member": "bare RuAl(110)", "note": "1s of C in HNEt2, bonded to 3 H and C; counted from free HNEt2's C bonded to 3 H and C; its sort is unchecked against measurements", "r²SCAN": -0.86, "RPBE": -1.0, "PBEsol": -0.88}], "agreement": {"margin": 0.1, "all methods": {"on_each_member's_sign": {"agree": 3, "disagree": 0, "too_close_to_tell": 1}, "on_each_pair's_order": {"agree": 6, "disagree": 0}}, "RPBE against r²SCAN": {"on_each_member's_sign": {"agree": 3, "disagree": 0, "too_close_to_tell": 1}, "on_each_pair's_order": {"agree": 6, "disagree": 0}, "mean_difference": -0.133, "mean_absolute_difference_as_percent_of_the_mean_size": 29.6, "mean_absolute_difference_in_changes_between_members_as_percent_of_their_mean_size": 2.5}, "PBEsol against r²SCAN": {"on_each_member's_sign": {"agree": 3, "disagree": 0, "too_close_to_tell": 1}, "on_each_pair's_order": {"agree": 6, "disagree": 0}, "mean_difference": -0.08, "mean_absolute_difference_as_percent_of_the_mean_size": 17.9, "mean_absolute_difference_in_changes_between_members_as_percent_of_their_mean_size": 9.8}}}, {"quantity": "shift from the substrate's own line, of a surface atom that the species has changed, in eV", "methods_and_checks": ["Plane-wave PAW DFT in VASP 6.6.1, as the difference of total energies with and without a core hole, corrected on a surface for the hole's periodic images. Each functional takes the same structure, which r²SCAN+rVV10 in our DFT code relaxed, mostly from a learned potential's proposal. Each element's binding energies are tied to one measured line, so the functionals' agreement on their size shows little, and it's their changes between members that test them. The runs have a frozen core, and on our test molecules r²SCAN's 2p shifts of Al, Si, P and S were on average 6 to 7% larger than all-electron PySCF's, by up to 0.6 eV, and some metals' were off by as large a share or more. A small shift whose initial- and final-state parts nearly cancel can be off by a larger one. A member with unlike atoms of an element gives the sort that its note names. Unless the quantity names an element, that atom can be of another element from one member to the next, as the one that binds comes first. Outside metals each face has its own zero, its vacuum level, so a change of binding energy between faces includes that of their potentials, and spectra wouldn't show it as it stands. Members can differ in their site and coverage, and their own records have the known errors."], "members": [{"member": "bare CoSi₂(111), ending in a Si–Co–Si trilayer", "note": "2p3/2 of surface Si bonded to 3 Co and 3 Si, and to N of the species; its sort is unchecked against measurements", "r²SCAN": 0.05, "RPBE": 0.03, "PBEsol": 0.04}, {"member": "bare NiSi(010), in the setting Pnma, whose b is the shortest axis", "note": "2p3/2 of surface Si bonded to 4 Ni and Si, and to N of the species; its sort is unchecked against measurements", "r²SCAN": 0.25, "RPBE": 0.21, "PBEsol": 0.21}, {"member": "bare NiAl(110)", "note": "2p3/2 of surface Al bonded to 6 Ni and 2 Al, and to N of the species; its sort is unchecked against measurements", "r²SCAN": 0.3, "RPBE": 0.3, "PBEsol": 0.31}, {"member": "bare RuAl(110)", "note": "3d5/2 of surface Ru bonded to 6 Al and 4 Ru, and to N of the species; its sort is unchecked against measurements", "r²SCAN": 0.17, "RPBE": 0.15, "PBEsol": 0.17}], "agreement": {"margin": 0.1, "all methods": {"on_each_member's_sign": {"agree": 3, "disagree": 0, "too_close_to_tell": 1}, "on_each_pair's_order": {"agree": 4, "disagree": 0, "too_close_to_tell": 2}}, "RPBE against r²SCAN": {"on_each_member's_sign": {"agree": 3, "disagree": 0, "too_close_to_tell": 1}, "on_each_pair's_order": {"agree": 4, "disagree": 0, "too_close_to_tell": 2}, "mean_difference": -0.02, "mean_absolute_difference_as_percent_of_the_mean_size": 10.4, "mean_absolute_difference_in_changes_between_members_as_percent_of_their_mean_size": 14.5}, "PBEsol against r²SCAN": {"on_each_member's_sign": {"agree": 3, "disagree": 0, "too_close_to_tell": 1}, "on_each_pair's_order": {"agree": 4, "disagree": 0, "too_close_to_tell": 2}, "mean_difference": -0.01, "mean_absolute_difference_as_percent_of_the_mean_size": 7.8, "mean_absolute_difference_in_changes_between_members_as_percent_of_their_mean_size": 19.3}}}]}